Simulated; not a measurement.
{"series": "Ions by the loss of H from CH3X, in the gas", "what_changes": "the ligand X", "about": "These values are gathered from the members' own records, and the series may have further members that aren't given here. A pair of members is compared in the methods that have both. The methods disagree on it if two put it in opposite orders, each by more than any stated margin, and it's otherwise too close to tell if one is within that margin. Signs are counted likewise. A percentage is null where the mean size is within the margin. Agreement between methods doesn't show that they're right.", "quantities": [{"quantity": "the threshold at 0 K of dissociative attachment, with the electron on what is lost, in eV", "methods_and_checks": ["A threshold is the least energy that an electron has to bring for the parts at rest, with no barrier or resonance calculated, and a negative one means that the step gives out energy. Single points in PySCF, in a triple-zeta basis with diffuse functions (quadruple zeta for CCSD(T)), on ωB97X-D3(BJ) structures, with a shared spin–orbit shift and, unless the value is vertical, zero-point energy. A member may never have been made. Each ion has the lowest form that any start reached. Other isomers weren't searched for, and may lie lower. Thresholds of attachment aren't checked against measurements."], "members": [{"member": "e⁻ + CH4 → CH3 + H⁻ (X = H)", "ωB97M-V": 3.69, "PBE0-D3(BJ)": 3.74, "r²SCAN-D4": 3.57, "B2GP-PLYP-D3(BJ)": 3.85, "CCSD(T)": 3.71}, {"member": "e⁻ + CH3F → CH2F + H⁻ (X = F)", "ωB97M-V": 3.51, "PBE0-D3(BJ)": 3.54, "r²SCAN-D4": 3.38, "B2GP-PLYP-D3(BJ)": 3.69, "CCSD(T)": 3.57}, {"member": "e⁻ + CH3Cl → CH2Cl + H⁻ (X = Cl)", "ωB97M-V": 3.43, "PBE0-D3(BJ)": 3.46, "r²SCAN-D4": 3.29, "B2GP-PLYP-D3(BJ)": 3.61, "CCSD(T)": 3.49}, {"member": "e⁻ + CH3Br → CH2Br + H⁻ (X = Br)", "ωB97M-V": 3.5, "PBE0-D3(BJ)": 3.53, "r²SCAN-D4": 3.36, "B2GP-PLYP-D3(BJ)": 3.68, "CCSD(T)": 3.54}, {"member": "e⁻ + CH3I → CH2I + H⁻ (X = I)", "ωB97M-V": 3.53, "PBE0-D3(BJ)": 3.56, "r²SCAN-D4": 3.39, "B2GP-PLYP-D3(BJ)": 3.7, "CCSD(T)": 3.55}], "agreement": {"margin": 0.05, "all methods": {"on_each_member's_sign": {"agree": 5, "disagree": 0}, "on_each_pair's_order": {"agree": 6, "disagree": 0, "too_close_to_tell": 4}}, "PBE0-D3(BJ) against ωB97M-V": {"on_each_member's_sign": {"agree": 5, "disagree": 0}, "on_each_pair's_order": {"agree": 7, "disagree": 0, "too_close_to_tell": 3}, "mean_difference": 0.034, "mean_absolute_difference_as_percent_of_the_mean_size": 1.0, "mean_absolute_difference_in_changes_between_members_as_percent_of_their_mean_size": 7.3}, "r²SCAN-D4 against ωB97M-V": {"on_each_member's_sign": {"agree": 5, "disagree": 0}, "on_each_pair's_order": {"agree": 7, "disagree": 0, "too_close_to_tell": 3}, "mean_difference": -0.134, "mean_absolute_difference_as_percent_of_the_mean_size": 3.8, "mean_absolute_difference_in_changes_between_members_as_percent_of_their_mean_size": 9.1}, "B2GP-PLYP-D3(BJ) against ωB97M-V": {"on_each_member's_sign": {"agree": 5, "disagree": 0}, "on_each_pair's_order": {"agree": 7, "disagree": 0, "too_close_to_tell": 3}, "mean_difference": 0.174, "mean_absolute_difference_as_percent_of_the_mean_size": 4.9, "mean_absolute_difference_in_changes_between_members_as_percent_of_their_mean_size": 9.1}, "CCSD(T) against ωB97M-V": {"on_each_member's_sign": {"agree": 5, "disagree": 0}, "on_each_pair's_order": {"agree": 6, "disagree": 0, "too_close_to_tell": 4}, "mean_difference": 0.04, "mean_absolute_difference_as_percent_of_the_mean_size": 1.1, "mean_absolute_difference_in_changes_between_members_as_percent_of_their_mean_size": 21.8}}}, {"quantity": "the threshold at 0 K of dissociative ionisation, in eV", "methods_and_checks": ["A threshold is the least energy that an electron has to bring for the parts at rest, with no barrier or resonance calculated, and a negative one means that the step gives out energy. Single points in PySCF, in a triple-zeta basis with diffuse functions (quadruple zeta for CCSD(T)), on ωB97X-D3(BJ) structures, with a shared spin–orbit shift and, unless the value is vertical, zero-point energy. A member may never have been made. Each ion has the lowest form that any start reached. Other isomers weren't searched for, and may lie lower. The check that follows covers only the members that are marked as within it. On 16 measured thresholds of dissociative ionisation (of halomethanes, three hydrides and three carbonyls), ωB97M-V is off by a mean of 0.25 eV (2.1%), which passes the limit of 3% that was set beforehand, as do its trends."], "members": [{"member": "e⁻ + CH4 → CH3⁺ + H + 2 e⁻ (X = H)", "note": "It's within the check.", "ωB97M-V": 14.19, "PBE0-D3(BJ)": 14.32, "r²SCAN-D4": 14.4, "B2GP-PLYP-D3(BJ)": 14.14, "CCSD(T)": 14.24}, {"member": "e⁻ + CH3F → CH2F⁺ + H + 2 e⁻ (X = F)", "note": "It's within the check.", "ωB97M-V": 13.22, "PBE0-D3(BJ)": 13.28, "r²SCAN-D4": 13.31, "B2GP-PLYP-D3(BJ)": 13.21, "CCSD(T)": 13.28}, {"member": "e⁻ + CH3Cl → CH2Cl⁺ + H + 2 e⁻ (X = Cl)", "note": "It's within the check.", "ωB97M-V": 12.86, "PBE0-D3(BJ)": 12.9, "r²SCAN-D4": 12.91, "B2GP-PLYP-D3(BJ)": 12.83, "CCSD(T)": 12.91}, {"member": "e⁻ + CH3Br → CH2Br⁺ + H + 2 e⁻ (X = Br)", "note": "It's within the check.", "ωB97M-V": 12.82, "PBE0-D3(BJ)": 12.83, "r²SCAN-D4": 12.83, "B2GP-PLYP-D3(BJ)": 12.76, "CCSD(T)": 12.82}, {"member": "e⁻ + CH3I → CH2I⁺ + H + 2 e⁻ (X = I)", "note": "It's within the check.", "ωB97M-V": 12.65, "PBE0-D3(BJ)": 12.61, "r²SCAN-D4": 12.6, "B2GP-PLYP-D3(BJ)": 12.51, "CCSD(T)": 12.53}], "agreement": {"margin": 0.05, "all methods": {"on_each_member's_sign": {"agree": 5, "disagree": 0}, "on_each_pair's_order": {"agree": 9, "disagree": 0, "too_close_to_tell": 1}}, "PBE0-D3(BJ) against ωB97M-V": {"on_each_member's_sign": {"agree": 5, "disagree": 0}, "on_each_pair's_order": {"agree": 9, "disagree": 0, "too_close_to_tell": 1}, "mean_difference": 0.04, "mean_absolute_difference_as_percent_of_the_mean_size": 0.4, "mean_absolute_difference_in_changes_between_members_as_percent_of_their_mean_size": 11.2}, "r²SCAN-D4 against ωB97M-V": {"on_each_member's_sign": {"agree": 5, "disagree": 0}, "on_each_pair's_order": {"agree": 9, "disagree": 0, "too_close_to_tell": 1}, "mean_difference": 0.062, "mean_absolute_difference_as_percent_of_the_mean_size": 0.6, "mean_absolute_difference_in_changes_between_members_as_percent_of_their_mean_size": 17.2}, "B2GP-PLYP-D3(BJ) against ωB97M-V": {"on_each_member's_sign": {"agree": 5, "disagree": 0}, "on_each_pair's_order": {"agree": 9, "disagree": 0, "too_close_to_tell": 1}, "mean_difference": -0.058, "mean_absolute_difference_as_percent_of_the_mean_size": 0.4, "mean_absolute_difference_in_changes_between_members_as_percent_of_their_mean_size": 8.3}, "CCSD(T) against ωB97M-V": {"on_each_member's_sign": {"agree": 5, "disagree": 0}, "on_each_pair's_order": {"agree": 9, "disagree": 0, "too_close_to_tell": 1}, "mean_difference": 0.008, "mean_absolute_difference_as_percent_of_the_mean_size": 0.4, "mean_absolute_difference_in_changes_between_members_as_percent_of_their_mean_size": 11.8}}}, {"quantity": "the threshold at 0 K of dissociative attachment, with the electron on what remains, in eV", "methods_and_checks": ["A threshold is the least energy that an electron has to bring for the parts at rest, with no barrier or resonance calculated, and a negative one means that the step gives out energy. Single points in PySCF, in a triple-zeta basis with diffuse functions (quadruple zeta for CCSD(T)), on ωB97X-D3(BJ) structures, with a shared spin–orbit shift and, unless the value is vertical, zero-point energy. A member may never have been made. Each ion has the lowest form that any start reached. Other isomers weren't searched for, and may lie lower. Thresholds of attachment aren't checked against measurements."], "members": [{"member": "e⁻ + CH4 → CH3⁻ + H (X = H)", "ωB97M-V": 4.4, "PBE0-D3(BJ)": 4.4, "r²SCAN-D4": 4.38, "B2GP-PLYP-D3(BJ)": 4.41, "CCSD(T)": 4.38}, {"member": "e⁻ + CH3F → CH2F⁻ + H (X = F)", "ωB97M-V": 4.05, "PBE0-D3(BJ)": 4.11, "r²SCAN-D4": 4.07, "B2GP-PLYP-D3(BJ)": 4.1, "CCSD(T)": 4.1}, {"member": "e⁻ + CH3Cl → CH2Cl⁻ + H (X = Cl)", "ωB97M-V": 3.53, "PBE0-D3(BJ)": 3.56, "r²SCAN-D4": 3.52, "B2GP-PLYP-D3(BJ)": 3.56, "CCSD(T)": 3.55}, {"member": "e⁻ + CH3Br → CH2Br⁻ + H (X = Br)", "ωB97M-V": 3.36, "PBE0-D3(BJ)": 3.38, "r²SCAN-D4": 3.34, "B2GP-PLYP-D3(BJ)": 3.39, "CCSD(T)": 3.36}, {"member": "e⁻ + CH3I → CH2I⁻ + H (X = I)", "ωB97M-V": 3.17, "PBE0-D3(BJ)": 3.17, "r²SCAN-D4": 3.13, "B2GP-PLYP-D3(BJ)": 3.19, "CCSD(T)": 3.15}], "agreement": {"margin": 0.05, "all methods": {"on_each_member's_sign": {"agree": 5, "disagree": 0}, "on_each_pair's_order": {"agree": 10, "disagree": 0}}, "PBE0-D3(BJ) against ωB97M-V": {"on_each_member's_sign": {"agree": 5, "disagree": 0}, "on_each_pair's_order": {"agree": 10, "disagree": 0}, "mean_difference": 0.022, "mean_absolute_difference_as_percent_of_the_mean_size": 0.6, "mean_absolute_difference_in_changes_between_members_as_percent_of_their_mean_size": 4.8}, "r²SCAN-D4 against ωB97M-V": {"on_each_member's_sign": {"agree": 5, "disagree": 0}, "on_each_pair's_order": {"agree": 10, "disagree": 0}, "mean_difference": -0.014, "mean_absolute_difference_as_percent_of_the_mean_size": 0.6, "mean_absolute_difference_in_changes_between_members_as_percent_of_their_mean_size": 4.1}, "B2GP-PLYP-D3(BJ) against ωB97M-V": {"on_each_member's_sign": {"agree": 5, "disagree": 0}, "on_each_pair's_order": {"agree": 10, "disagree": 0}, "mean_difference": 0.028, "mean_absolute_difference_as_percent_of_the_mean_size": 0.8, "mean_absolute_difference_in_changes_between_members_as_percent_of_their_mean_size": 2.9}, "CCSD(T) against ωB97M-V": {"on_each_member's_sign": {"agree": 5, "disagree": 0}, "on_each_pair's_order": {"agree": 10, "disagree": 0}, "mean_difference": 0.006, "mean_absolute_difference_as_percent_of_the_mean_size": 0.6, "mean_absolute_difference_in_changes_between_members_as_percent_of_their_mean_size": 5.7}}}]}